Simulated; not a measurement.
{"property": "capture of carriers at a defect's level", "host": "polar orthorhombic HfO₂", "formula": "HfO2", "space_group": "Pca2_1", "defect": "W on a site of Hf", "symbol": "W_Hf", "level": "(+1/0)", "series": ["Capture at the levels of W_Hf in polar orthorhombic HfO₂", "Capture at the (+1/0) level of W_Hf in polar orthorhombic HfO₂, alone and with a neighbouring defect", "Capture at the (+1/0) level of defects on a site of Hf in polar orthorhombic HfO₂", "Capture at the (+1/0) level of W on a cation's site, in several hosts"], "method": "Every value is calculated by DFT, and not measured, in our plane-wave PAW DFT code. Each is under its method's name: the screened hybrid HSE06; DD-r²SCAN, which is r²SCAN with a share of 1/ε∞ = 0.212 of unscreened exact exchange; the middle-range hybrid HISS; or plain r²SCAN, whose gap is too narrow. The cell has 144 sites, on r²SCAN's lattice, with one mean-value k-point and smooth cutoffs centred on 510 eV (HSE06 and HISS) and 540 eV (DD-r²SCAN and r²SCAN). Each charge's start came from a search of many sites, shapes and spins in r²SCAN and HSE06, on an earlier build. HSE06 relaxed those starts. To find two states that a downhill path joins, one charge's structure is then given the other charge and relaxed. Each method relaxed both states at those spins, and followed each along the line through the minima, with closed shells kept unpolarised. Lower electronic states were searched for at both minima's structures, and not at the other points. The points take a looser SCF tolerance than the default, which moved a test's energy by under 0.2 meV. Where the carrier leaves its orbital on the defect, the difference of the two curves is extended as a straight line. Levels have Kumagai and Oba's correction (Phys. Rev. B 89, 195205), and count from that method's own band edges. The ions beyond the cell are added, as a second vibration that a point charge displaces, to the relaxation energies, Huang–Rhys factors, light, barriers and cross-sections. Cross-sections follow Alkauskas, Yan and Van de Walle (Phys. Rev. B 90, 075202), on each method's anharmonic curves. All take HSE06's electron–phonon coupling with the bands within 26 meV of the edge, uncorrected for the cell's charge, and a point charge's Sommerfeld factor at HSE06's harmonic mean mass. That analysis is by our own code. There is no spin–orbit coupling, dispersion term, vibrational entropy or narrowing of the gap by vibrations.", "lab_check": {"result": "This kind missed most of the marks that were set before it was compared with measurements. Only its levels passed. The figures are HSE06's, mostly for Si, Ge and GaN, and no gate oxide or silicon nitride was checked.", "levels": "Passed in HSE06 and DD-r²SCAN, and missed in the other two. 55 of 57 were found, and missed by 0.13 eV on average (10% of the gap), and by up to 0.67. DD-r²SCAN's missed by 0.13, HISS's by 0.18 and r²SCAN's by 0.28. Differences within a host missed by 0.14 eV, which is 90% of their mean size, though those over 0.2 eV had the right sign in 93% of pairs. The only three in oxides (Ga₂O₃ and ZnO) were all about 0.4 eV too shallow (34 to 71% of their depth). HSE06's gaps of GaN and AlN are 8% too narrow, and the other hybrids' 5 to 16% too wide. Oxides' gaps may be further off.", "relaxation_energies": "Missed. 20 were too large by 0.17 eV on average (53% of the measured mean), as an offset and not a factor, and the other hybrids' were larger still. In GaN about 0.07 eV of that comes from how the measured ones are defined. Changes within a host were good to 28%, and those over 0.1 eV had the right sign in 96% of pairs. Ten phonon energies were 37% too low, largely as they leave out the ions beyond the cell.", "light": "Missed. All 16 energies were too low, by 0.45 eV on average (17%; DD-r²SCAN's missed by 12% and HISS's by 11%) and by up to 1.3 in ZnO, though changes over 0.2 eV within a host all had the right sign. Ten widths in GaN were within 11% on average, but their order was unreliable.", "cross_sections": "Missed badly. 30 of 44 got a value. The 16 that release under three times their relaxation energy were off by a median factor of 10, and by up to 10⁵. The other 14 were off by a median factor of about 6,000, and by up to 10¹⁰ or more, nearly all too low, as were all 7 at attractive centres.", "barriers": "Missed. The cross-sections' own had a value for only 11, which missed by 0.02 eV on average, or as much as their size. Of the 16 classical barriers on the curves, 8 were under 0.1 eV, and the rest were 0.12 to 2.3 eV. So a high barrier or a small cross-section here doesn't show that the real capture is slow."}, "known_error": "A random sample, of 69 levels of 25 defects, was repeated in HSE06 in a cell about twice as large, at one k-point. In gaps over 2 eV the levels moved by 0.3% of the gap on average, the relaxation energies by 1.5% of their mean and the barriers by 5% of theirs. In narrower gaps those were 1.3%, 7% and 27%, the last mostly in a few cases. Cross-sections typically moved under twofold, but at worst by over 10⁵ (in Ge). By the later, fuller set of those repeats, about one in nine distances between the minima, and one in seven Huang–Rhys factors, moved by 10% or more. Searching 26 crossings in all coordinates changed their barriers by about 20% of their mean, and lowered 5 by over 0.1 eV. In a small cell, VASP's HSE06 repeated 172 sums of the two relaxation energies to 0.3% of their mean in the wider gaps, and to 0.5% in the narrower. In one more it ended in another electronic state, and was 55% higher. A barrier that rests on an extended curve is rough. Searching 61 defects again, with three times the random moves, found a lower state at 7 of their 183 stable charges (4%).", "definitions": "Q is the mass-weighted distance along the straight line from the higher charge's minimum (x = 0) to the lower's (x = 1). A charge's relaxation energy is its energy at the other's structure above its own minimum. Its phonon energy is from the cell's curvature along Q about that minimum, and its Huang–Rhys factor counts the phonons in its relaxation. A barrier on the curves is the least classical energy at which the two states meet, with the carrier at its band's edge. Tunnelling or a crossing off the line can make a real activation energy far lower, and a repulsive centre's field adds to it. Marcus's is (released − λ)²/4λ, for the mean relaxation energy λ, where the two are within twofold. A capture is inverted if it releases more than the final charge's relaxation energy. Light's energies are vertical ones, between the level and that band's edge. They're given where they lie in the gap and both charges keep the carrier on the defect, and don't show that it glows. A width is at half height, for a Gaussian. It takes one vibration along the line for all those in the cell, and so is narrower than they would give wherever soft and stiff ones both take part. A cross-section is for direct capture by many phonons alone, into one final structure, and is the coefficient over √(3kT/m), with the density-of-states mass. It leaves out capture through excited or hydrogen-like states, other vibrations, Auger capture and light, so a real one can be far larger. The carrier is taken to be in its band, though many oxides trap holes by themselves. A host's atom between the sites, with an empty site beside it, has sometimes just swung aside by about 1 Å, with its bonds whole. A small v is a vacancy.", "band_gap_eV": {"HSE06": 6.09, "DD-r²SCAN": 6.88, "HISS": 6.97, "r²SCAN": 4.94}, "level_above_valence_band_eV": {"HSE06": 3.43, "DD-r²SCAN": 3.69, "HISS": 3.86, "r²SCAN": 2.74}, "distance_between_the_minima_u½Å": {"HSE06": 1.67, "DD-r²SCAN": 1.68, "HISS": 1.65, "r²SCAN": 1.62}, "longest_move_of_an_atom_Å": {"HSE06": 0.1, "DD-r²SCAN": 0.11, "HISS": 0.1, "r²SCAN": 0.1}, "part_of_each_relaxation_energy_from_ions_beyond_the_cell_eV": 0.29, "states": [{"charge": 1, "net_spin_μB": 1, "structure_in_HSE06": "One W lies on a 7-fold site of Hf, with 7 O at 1.93 to 2.19 Å.", "relaxation_energy_eV": {"HSE06": 0.94, "DD-r²SCAN": 0.98, "HISS": 1.02, "r²SCAN": 0.87}, "phonon_energy_meV": {"HSE06": 45, "DD-r²SCAN": 46, "HISS": 49, "r²SCAN": 44}, "Huang_Rhys_factor": {"HSE06": 18.0, "DD-r²SCAN": 18.0, "HISS": 19.0, "r²SCAN": 17.0}}, {"charge": 0, "net_spin_μB": 2, "structure_in_HSE06": "One W lies on a 7-fold site of Hf, with 7 O at 2.04 to 2.25 Å.", "relaxation_energy_eV": {"HSE06": 0.96, "DD-r²SCAN": 1.0, "HISS": 1.04, "r²SCAN": 0.88}, "phonon_energy_meV": {"HSE06": 44, "DD-r²SCAN": 45, "HISS": 47, "r²SCAN": 43}, "Huang_Rhys_factor": {"HSE06": 19.0, "DD-r²SCAN": 19.0, "HISS": 19.0, "r²SCAN": 17.0}}], "electron_capture": {"reaction": "W_Hf(+1) + e⁻ → W_Hf(0)", "centre": "attractive", "energy_released_eV": {"HSE06": 2.65, "DD-r²SCAN": 3.18, "HISS": 3.11, "r²SCAN": 2.2}, "Marcus's_barrier_eV": {"HSE06": 0.76, "DD-r²SCAN": 1.22, "HISS": 1.04, "r²SCAN": 0.5}, "emitted_light_eV": {"HSE06": 1.7, "DD-r²SCAN": 2.18, "HISS": 2.06, "r²SCAN": 1.33}, "its_width_at_0_K_eV": {"HSE06": 0.54, "DD-r²SCAN": 0.56, "HISS": 0.58, "r²SCAN": 0.52}, "absorbed_light_that_frees_the_carrier_eV": {"HSE06": 3.6, "DD-r²SCAN": 4.16, "HISS": 4.13, "r²SCAN": 3.07}, "doubts_on_the_cross_section": "An attractive centre often captures much faster through its hydrogen-like states.", "direct_multiphonon_cross_section_at_300_K_cm²": {"HSE06": 7.7e-21, "DD-r²SCAN": 4.4e-24, "HISS": 9.7e-23, "r²SCAN": 6.7e-19}, "its_range_among_the_hybrids_in_decades": 3.2, "in_HSE06": {"coupling_eV_per_u½Å": 0.017, "coupling_taken_at": "W_Hf(0)", "Sommerfeld_factor_at_300_K": 10.0, "coefficient_at_300_K_cm³_per_s": 6.5e-14, "cross_section_cm²": {"150 K": 2.5e-21, "450 K": 4.4e-20}, "its_activation_energy_near_300_K_eV": 0.09}}, "hole_capture": {"reaction": "W_Hf(0) + h⁺ → W_Hf(+1)", "centre": "neutral", "energy_released_eV": {"HSE06": 3.43, "DD-r²SCAN": 3.69, "HISS": 3.86, "r²SCAN": 2.74}, "barrier_rests_on_an_extended_curve_in": "HSE06, DD-r²SCAN, HISS and r²SCAN", "Marcus's_barrier_eV": {"HSE06": 1.62, "DD-r²SCAN": 1.85, "HISS": 1.94, "r²SCAN": 0.99}, "emitted_light_eV": {"HSE06": 2.49, "DD-r²SCAN": 2.71, "HISS": 2.84, "r²SCAN": 1.86}, "its_width_at_0_K_eV": {"HSE06": 0.53, "DD-r²SCAN": 0.54, "HISS": 0.56, "r²SCAN": 0.51}, "absorbed_light_that_frees_the_carrier_eV": {"HSE06": 4.39, "DD-r²SCAN": 4.69, "HISS": 4.9, "r²SCAN": 3.61}, "doubts_on_the_cross_section": "In HSE06 the capture releases over three times its relaxation energy, where one vibration gives far too little, and other routes usually take over.", "direct_multiphonon_cross_section_at_300_K_cm²": {"HSE06": "under 1e-24", "DD-r²SCAN": "under 1e-24", "HISS": "under 1e-24", "r²SCAN": 3.2e-24}, "in_HSE06": {"coupling_eV_per_u½Å": 0.0082, "coupling_taken_at": "W_Hf(+1)", "Sommerfeld_factor_at_300_K": 1.0}}, "agreement_between_methods": {"the_level_lies": {"in the gap's upper half": "HSE06, DD-r²SCAN, HISS and r²SCAN"}, "the_lower_barrier_on_the_curves_is": {"the electron's": "HSE06, DD-r²SCAN, HISS and r²SCAN"}, "the_electron's_capture_is": {"inverted": "HSE06, DD-r²SCAN, HISS and r²SCAN"}, "the_hole's_capture_is": {"inverted": "HSE06, DD-r²SCAN, HISS and r²SCAN"}, "range_of_λ_among_the_hybrids_as_percent_of_its_mean": 8}, "atoms_in_HSE06": {"orbital_that_takes_the_carrier": "By Löwdin's projections at x = 0.5 and one k-point, which can make like atoms differ, it has 71% on W1 (mostly d), and 1% on the half of the atoms that is furthest from the defect.", "bonds_and_near_distances_that_change_most_Å_from_+1_to_0": ["O1–W1 1.930 → 2.040", "Hf1–O3 2.352 → 2.250", "Hf3–O1 2.224 → 2.131", "O4–W1 2.026 → 2.111", "O3–W1 2.007 → 2.086", "Hf2–O1 2.215 → 2.142"], "columns": "atom | place at x = 0, in Å from the defect's middle | move to x = 1, in Å | moments at x = 0 and 1, in μB | Bader charges likewise", "nearest_atoms": ["W1 | 0.00 0.00 0.00 | 0.01 0.03 0.03 | 0.76 1.54 | 2.90 2.50", "O1 | -0.89 -1.56 -0.71 | -0.02 -0.08 0.01 | 0.05 0.06 | -1.30 -1.34", "O2 | 0.45 -0.93 1.68 | 0.05 -0.06 0.04 | 0.01 0.03 | -1.31 -1.34", "O3 | 0.94 1.27 -1.23 | 0.07 0.08 -0.01 | 0.02 0.04 | -1.32 -1.35", "O4 | 1.66 -0.95 -0.67 | 0.03 -0.04 -0.07 | 0.02 0.04 | -1.32 -1.35", "O5 | -1.36 0.93 1.24 | -0.06 0.03 0.01 | 0.03 0.05 | -1.34 -1.36", "O6 | 1.18 1.36 1.23 | -0.01 0.01 0.02 | 0.02 0.03 | -1.36 -1.36", "O7 | -1.56 0.93 -1.23 | -0.02 0.04 -0.03 | 0.01 0.02 | -1.35 -1.36", "Hf1 | 2.61 2.37 0.01 | -0.01 -0.01 -0.02 | 0.00 0.01 | 2.78 2.78", "Hf2 | -0.36 -2.68 -2.55 | -0.01 0.03 0.04 | 0.01 0.01 | 2.79 2.78", "Hf3 | -2.67 -2.67 0.02 | 0.03 0.01 -0.01 | 0.01 0.01 | 2.79 2.78"]}, "curves_in_HSE06": {"columns": "x | Q in u½Å | the cell's energy in eV above its own minimum, of W_Hf(+1) | of W_Hf(0). Brackets mark a point that the curve leaves out, as one charge's electrons are changing their state there or before it, and a dash one that wasn't obtained.", "points": ["-1.86 | -3.10 | 2.612 | –", "-1.39 | -2.31 | 1.411 | (3.763)", "-0.92 | -1.54 | 0.610 | 2.479", "-0.46 | -0.76 | 0.146 | 1.421", "0.00 | 0.00 | 0.000 | 0.665", "0.25 | 0.42 | 0.042 | 0.372", "0.50 | 0.83 | 0.166 | 0.165", "0.75 | 1.25 | 0.370 | 0.041", "1.00 | 1.67 | 0.651 | 0.000", "1.46 | 2.44 | 1.365 | 0.138", "1.96 | 3.28 | (2.395) | 0.597", "2.48 | 4.14 | – | 1.398", "3.02 | 5.04 | – | 2.599"]}, "host_crystal": {"primitive_cell_Å": ["0.0000 5.0301 0.0000", "0.0000 0.0000 5.0588", "5.2461 0.0000 0.0000"], "supercell_matrix": [[-2, 1, -1], [1, -2, -1], [-1, -2, 1]], "nearest_image_Å": 12.4, "means_over_directions_in_r²SCAN": {"optical_permittivity": 4.71, "static_permittivity": 21.6, "mean_longitudinal_optical_phonon_meV": 81}, "masses_of_one_band_and_valley_in_HSE06": {"electron": {"density_of_states": 1.9, "harmonic_mean": 1.8}, "hole": {"density_of_states": 3.5, "harmonic_mean": 1.9}}}, "run_times": ["HSE06 relaxation and search for lower electronic states in our DFT code, 3 runs (144 atoms): 37 to 43 s each on one H100.", "HSE06 in our DFT code: both charges' relaxations, the points of both curves, and the searches for lower electronic states (144 atoms): 335 s on one H100.", "HSE06 relaxation of the perfect supercell, and band edges in the primitive cell, in our DFT code (144 atoms): 20 s on one H200.", "HSE06 electron–phonon couplings with the band edges in our DFT code (144 atoms): 270 s on one H100.", "DD-r²SCAN in our DFT code: both charges' relaxations, the points of both curves, and the searches for lower electronic states (144 atoms): 408 s on one H100.", "DD-r²SCAN relaxation of the perfect supercell, and band edges in the primitive cell, in our DFT code (144 atoms): 23 s on one H200.", "HISS in our DFT code: both charges' relaxations, the points of both curves, and the searches for lower electronic states (144 atoms): 424 s on one H100.", "HISS relaxation of the perfect supercell, and band edges in the primitive cell, in our DFT code (144 atoms): 46 s on one H200.", "r²SCAN in our DFT code: both charges' relaxations, the points of both curves, and the searches for lower electronic states (144 atoms): 1,603 s on 32 vCPUs (AMD EPYC 9755).", "r²SCAN relaxation of the perfect supercell, and band edges in the primitive cell, in our DFT code (144 atoms): 34 s on 32 vCPUs (AMD EPYC)."]}